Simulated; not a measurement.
{"formula": "MnBe2", "space_group": "P6_3/mmc", "property": "optical response and colour of a metal", "method": {"name": "r²SCAN", "program": "dft", "known_error": "In our tests on 21 metals, its reflectance near 633 nm missed the measured one by 4 percentage points in the median, but by 19 to 28 in copper, TiN and AuAl₂, and in an earlier test by 38 in VN."}, "notes": ["The spectrum is that of independent particles, without local fields or spin–orbit coupling. The free electrons' damping isn't calculated, but taken as 0.1 eV. The transitions between bands are smeared by 0.1 eV, and their lifetimes, which would smooth peaks and dips, are left out.", "A reflectance is a flat surface's at normal incidence, and the colour is that of its mirror reflection in daylight. They and ε are means over polarisations. The film is free-standing and has that mean ε, and the sunlight is AM1.5G. The sphere is far smaller than the wavelength, and a value for a range is a mean over photon energy.", "These are the figures of the magnetic order that is given, and can change much with that order. The plasma energy and colour can be far off if the moments are false. Its magnetic order, with its orbitals, has less symmetry than the structure, and so adds to any difference between polarisations. Domains, or warmth, would average that part out.", "The lowest plasmon is taken as the first energy at which ε₁ rises through zero with an ε₂ under 2, or under 5 if that zero is sharp. The strongest peak of energy loss can lie far higher. Over 8 eV ε₁ often grazes zero, so the plasmon can be many eV wide, and another zero could have counted. Its energy hasn't been tested against measurement.", "The remaining notes are on the crystal's structure and ground state.", "r²SCAN can give a metal moments that are too large, or that the real one lacks, and can choose the wrong order.", "r²SCAN's large moments on Mn made several metals' volumes over 5% too large in our tests."], "caution": "The crystal's structure or ground state is in some doubt; see the notes after the results.", "structure": {"cell": {"a": 4.31, "c": 6.971}, "sites": [["Mn", "4f", "1/3", "2/3", 0.063], ["Be", "2a", 0, 0, 0], ["Be", "6h", 0.8316, 0.6632, 0.25]], "relaxed_in": "r²SCAN", "starting_structure": "a calculated one from the Materials Project"}, "values": {"unscreened_plasma_energy_of_free_electrons_eV": 1.79, "polarisation_of_plasmon_and_onset": "across c", "lowest_plasmon_eV": 20.55, "interband_onset_eV": null, "reflectance_percent": {"450 nm": 50, "550 nm": 52, "633 nm": 54, "650 nm": 55}, "permittivity_at_633_nm": {"ε1": 0.15, "ε2": 20}, "interband_ε2": {"0.5 eV": 70, "0.75 eV": 50, "1 eV": 43, "1.25 eV": 36, "1.5 eV": 30, "2 eV": 19, "3 eV": 14, "5 eV": 7.4}, "colour_CIELAB": {"L*": 77, "a*": 1, "b*": 2, "C*": 2}, "sunlight_absorbed_by_an_opaque_piece_percent": 43, "daylight_through_a_10_nm_film_percent": 24, "width_of_hyperbolic_range_eV": null, "absorption_of_a_small_sphere_in_water_um2_per_um3": {"400 to 700 nm": 15, "700 to 1350 nm": 4.5}, "mean_interband_ε2_from_800_to_2500_nm": 44}, "ground_state": {"method": "r²SCAN", "program": "dft", "energy_above_hull_meV_per_atom": 0, "magnetic_order": "antiferromagnetic"}, "notes_on_the_results": {"notes": ["The free electrons' plasma energy is 1.79 eV (1.9 across c and 1.6 along c). The plasmon is given for light polarised across c, where the crystal conducts best. That polarisation's ε₁ first rises through zero at 0.17 eV, but with an ε₂ of 156 that is too damped to count as a plasmon. The lowest zero that is sharp, or has little loss, is the plasmon at 20.55 eV.", "For light polarised across c, the ε₂ of the transitions between bands is already over 1 at 0.3 eV, the lowest energy that is looked at, so no onset is given. A clear window, in which it stays under 1 just above the plasmon, is looked for only where the plasmon lies under 5 eV.", "At 633 nm, by axis, ε is 2.4 + 20i across c and −4.4 + 20i along c. Depending on the polarisation, the reflectance runs from 47 to 58%, a contrast of 11 points.", "The absorption of a small sphere of it in water has no strong, clear peak between 0.5 and 5 eV, but rises to 70 μm² per μm³ by 5 eV. The sphere's plasmon needs ε₁ near −3.5 and a small ε₂.", "From 0.86 eV to 2.45 eV, ε₁ is negative for one polarisation and positive for another, and that is the widest of several such stretches. But to count as hyperbolic it has to be larger in size than ε₂ in both, and no such range is 0.05 eV wide. Within that stretch it comes nearest at 1.85 eV, where ε is 1.6 + 21i across c and −6.7 + 23i along c.", "The order of its spins splits polarisations that the structure makes alike, so its contrast between polarisations and any hyperbolic range may owe something to that order, and aren't given as values.", "The remaining notes are on the crystal's structure and ground state.", "In its magnetic order, a distortion strains the crystal by up to 1.0% and shifts atoms by up to 0.01 Å, which is averaged out in the structure that is given."]}, "run_times": {"this_property": ["r²SCAN single point with independent-particle optics (24 atoms, 400 k-points, 118 empty bands, spin-polarised): 94 min on 16 vCPUs (AMD EPYC)."]}}